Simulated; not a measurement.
{"series": "A metal's adatom takes a ligand from the terrace and desorbs (the metal and its face: Mo on Mo(110); the element that it takes: F; the atoms of that element that it already has: 4; its other ligands, which are O atoms: 0)", "what_changes": "the atoms of that element on the cell's terrace", "about": "These values are gathered from the members' own records, and the series may have further members that aren't given here. A pair of members is compared in the methods that have both. The methods disagree on it if two put it in opposite orders, each by more than any stated margin, and it's otherwise too close to tell if one is within that margin. Signs are counted likewise. A percentage is null where the mean size is within the margin. Agreement between methods doesn't show that they're right.", "quantities": [{"quantity": "the barrier to the ligand's uptake, from the lowest earlier minimum, in eV", "methods_and_checks": ["Plane-wave PAW DFT on slabs in the DFT code, with no zero-point terms. A learned potential proposed the structures, r²SCAN+rVV10 converged them, and any other method is a single point on those. This sort of step hasn't been checked against measurements. In a related check of 14 measured bonds of H, O, Cl and I atoms to metals, r²SCAN+rVV10 overbound by a mean 12% (28% in the four with a halogen), where RPBE erred by 5%. RPBE has no dispersion term, so can put a state that dispersion binds, as it does a large adsorbed molecule, far too high. The methods' agreement is therefore also counted without it. Each member's path starts from just one arrangement. So a difference of several tenths of an eV, or as much as a barrier itself, may only reflect the side from which the ligand comes, or a missed path."], "members": [{"member": "1", "note": "Its own record lists a doubt.", "r²SCAN+rVV10": 0.88, "rev-vdW-DF2": 0.73, "RPBE": 0.69}, {"member": "4", "note": "Its own record lists a doubt. The barrier counts from before a move of 2.6 Å to the path's start, whose own saddle wasn't located. ", "r²SCAN+rVV10": 0.95, "rev-vdW-DF2": 0.91, "RPBE": 0.75}, {"member": "9", "note": "Its own record lists a doubt. It counts from a form of the surface 0.20 eV below the prepared one. At the barrier's saddle another adsorbed F moves most. The barrier counts from before a move of 3.2 Å to the path's start, whose own saddle wasn't located. Its path ends 0.22 eV above the lowest adsorbed product found. ", "r²SCAN+rVV10": 0.85, "rev-vdW-DF2": 0.86, "RPBE": 0.92}], "agreement": {"margin": 0.03, "all methods but RPBE": {"on_each_member's_sign": {"agree": 3, "disagree": 0}, "on_each_pair's_order": {"agree": 2, "disagree": 0, "too_close_to_tell": 1}}, "all methods": {"on_each_member's_sign": {"agree": 3, "disagree": 0}, "on_each_pair's_order": {"agree": 1, "disagree": 1, "too_close_to_tell": 1}}, "rev-vdW-DF2 against r²SCAN+rVV10": {"on_each_member's_sign": {"agree": 3, "disagree": 0}, "on_each_pair's_order": {"agree": 2, "disagree": 0, "too_close_to_tell": 1}, "mean_difference": -0.06, "mean_absolute_difference_as_percent_of_the_mean_size": 7.5, "mean_absolute_difference_in_changes_between_members_as_percent_of_their_mean_size": 160.0}, "RPBE against r²SCAN+rVV10": {"on_each_member's_sign": {"agree": 3, "disagree": 0}, "on_each_pair's_order": {"agree": 1, "disagree": 1, "too_close_to_tell": 1}, "mean_difference": -0.107, "mean_absolute_difference_as_percent_of_the_mean_size": 17.2, "mean_absolute_difference_in_changes_between_members_as_percent_of_their_mean_size": 270.0}}}, {"quantity": "the reaction energy of the ligand's uptake, to the lowest adsorbed product found, in eV", "methods_and_checks": ["Plane-wave PAW DFT on slabs in the DFT code, with no zero-point terms. A learned potential proposed the structures, r²SCAN+rVV10 converged them, and any other method is a single point on those. This sort of step hasn't been checked against measurements. In a related check of 14 measured bonds of H, O, Cl and I atoms to metals, r²SCAN+rVV10 overbound by a mean 12% (28% in the four with a halogen), where RPBE erred by 5%. RPBE has no dispersion term, so can put a state that dispersion binds, as it does a large adsorbed molecule, far too high. The methods' agreement is therefore also counted without it."], "members": [{"member": "1", "note": "Its own record lists a doubt.", "r²SCAN+rVV10": 0.77, "rev-vdW-DF2": 0.73, "RPBE": 0.52}, {"member": "4", "note": "Its own record lists a doubt.", "r²SCAN+rVV10": 0.79, "rev-vdW-DF2": 0.75, "RPBE": 0.55}, {"member": "9", "note": "Its own record lists a doubt. It counts from a form of the surface 0.20 eV below the prepared one.", "r²SCAN+rVV10": 0.62, "rev-vdW-DF2": 0.65, "RPBE": 0.42}], "agreement": {"margin": 0.03, "all methods but RPBE": {"on_each_member's_sign": {"agree": 3, "disagree": 0}, "on_each_pair's_order": {"agree": 2, "disagree": 0, "too_close_to_tell": 1}}, "all methods": {"on_each_member's_sign": {"agree": 3, "disagree": 0}, "on_each_pair's_order": {"agree": 2, "disagree": 0, "too_close_to_tell": 1}}, "rev-vdW-DF2 against r²SCAN+rVV10": {"on_each_member's_sign": {"agree": 3, "disagree": 0}, "on_each_pair's_order": {"agree": 2, "disagree": 0, "too_close_to_tell": 1}, "mean_difference": -0.0167, "mean_absolute_difference_as_percent_of_the_mean_size": 5.0, "mean_absolute_difference_in_changes_between_members_as_percent_of_their_mean_size": 41.2}, "RPBE against r²SCAN+rVV10": {"on_each_member's_sign": {"agree": 3, "disagree": 0}, "on_each_pair's_order": {"agree": 2, "disagree": 0, "too_close_to_tell": 1}, "mean_difference": -0.23, "mean_absolute_difference_as_percent_of_the_mean_size": 31.7, "mean_absolute_difference_in_changes_between_members_as_percent_of_their_mean_size": 29.4}}}, {"quantity": "the desorption energy of the lowest adsorbed product found, in eV", "methods_and_checks": ["Plane-wave PAW DFT on slabs in the DFT code, with no zero-point terms. A learned potential proposed the structures, r²SCAN+rVV10 converged them, and any other method is a single point on those. This sort of step hasn't been checked against measurements. In a related check of 14 measured bonds of H, O, Cl and I atoms to metals, r²SCAN+rVV10 overbound by a mean 12% (28% in the four with a halogen), where RPBE erred by 5%. RPBE has no dispersion term, so can put a state that dispersion binds, as it does a large adsorbed molecule, far too high. The methods' agreement is therefore also counted without it."], "members": [{"member": "1", "note": "Its own record lists a doubt.", "r²SCAN+rVV10": 4.52, "rev-vdW-DF2": 3.99, "RPBE": 2.61}, {"member": "4", "note": "Its own record lists a doubt.", "r²SCAN+rVV10": 4.74, "rev-vdW-DF2": 4.18, "RPBE": 2.76}, {"member": "9", "note": "Its own record lists a doubt.", "r²SCAN+rVV10": 4.15, "rev-vdW-DF2": 3.44, "RPBE": 1.83}], "agreement": {"margin": 0.03, "all methods but RPBE": {"on_each_member's_sign": {"agree": 3, "disagree": 0}, "on_each_pair's_order": {"agree": 3, "disagree": 0}}, "all methods": {"on_each_member's_sign": {"agree": 3, "disagree": 0}, "on_each_pair's_order": {"agree": 3, "disagree": 0}}, "rev-vdW-DF2 against r²SCAN+rVV10": {"on_each_member's_sign": {"agree": 3, "disagree": 0}, "on_each_pair's_order": {"agree": 3, "disagree": 0}, "mean_difference": -0.6, "mean_absolute_difference_as_percent_of_the_mean_size": 13.4, "mean_absolute_difference_in_changes_between_members_as_percent_of_their_mean_size": 30.5}, "RPBE against r²SCAN+rVV10": {"on_each_member's_sign": {"agree": 3, "disagree": 0}, "on_each_pair's_order": {"agree": 3, "disagree": 0}, "mean_difference": -2.07, "mean_absolute_difference_as_percent_of_the_mean_size": 46.3, "mean_absolute_difference_in_changes_between_members_as_percent_of_their_mean_size": 69.5}}}, {"quantity": "the reaction energy, to the product in the gas, in eV", "methods_and_checks": ["Plane-wave PAW DFT on slabs in the DFT code, with no zero-point terms. A learned potential proposed the structures, r²SCAN+rVV10 converged them, and any other method is a single point on those. This sort of step hasn't been checked against measurements. In a related check of 14 measured bonds of H, O, Cl and I atoms to metals, r²SCAN+rVV10 overbound by a mean 12% (28% in the four with a halogen), where RPBE erred by 5%. RPBE has no dispersion term, so can put a state that dispersion binds, as it does a large adsorbed molecule, far too high. The methods' agreement is therefore also counted without it."], "members": [{"member": "1", "note": "Its own record lists a doubt.", "r²SCAN+rVV10": 5.29, "rev-vdW-DF2": 4.72, "RPBE": 3.13}, {"member": "4", "note": "Its own record lists a doubt.", "r²SCAN+rVV10": 5.54, "rev-vdW-DF2": 4.93, "RPBE": 3.3}, {"member": "9", "note": "Its own record lists a doubt. It counts from a form of the surface 0.20 eV below the prepared one.", "r²SCAN+rVV10": 4.77, "rev-vdW-DF2": 4.09, "RPBE": 2.25}], "agreement": {"margin": 0.03, "all methods but RPBE": {"on_each_member's_sign": {"agree": 3, "disagree": 0}, "on_each_pair's_order": {"agree": 3, "disagree": 0}}, "all methods": {"on_each_member's_sign": {"agree": 3, "disagree": 0}, "on_each_pair's_order": {"agree": 3, "disagree": 0}}, "rev-vdW-DF2 against r²SCAN+rVV10": {"on_each_member's_sign": {"agree": 3, "disagree": 0}, "on_each_pair's_order": {"agree": 3, "disagree": 0}, "mean_difference": -0.62, "mean_absolute_difference_as_percent_of_the_mean_size": 11.9, "mean_absolute_difference_in_changes_between_members_as_percent_of_their_mean_size": 14.3}, "RPBE against r²SCAN+rVV10": {"on_each_member's_sign": {"agree": 3, "disagree": 0}, "on_each_pair's_order": {"agree": 3, "disagree": 0}, "mean_difference": -2.31, "mean_absolute_difference_as_percent_of_the_mean_size": 44.4, "mean_absolute_difference_in_changes_between_members_as_percent_of_their_mean_size": 46.8}}}]}